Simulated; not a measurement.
{"formula": "Ir3Cu2", "space_group": "R-3m", "property": "plasma frequency and Fermi velocity", "method": {"name": "r²SCAN", "program": "The DFT code and BoltzTraP2 26.3.1", "known_error": "In our tests on 28 metals, its plasma frequencies missed the measured ones by 13% in the median and were mostly too high, most of all in the magnets Fe and FeSn, at 1.7 and 2.6 times the measured."}, "notes": ["BoltzTraP2 interpolated the bands from 1118 irreducible k-points. The sums over the Fermi surface are at 300 K, without spin–orbit coupling. The plasma frequency is Drude's, unscreened. All electrons are taken to have one mean free path λ, which isn't calculated. Correlations that make electrons heavier are left out.", "These are the figures of the magnetic order that is given, and can change much with that order.", "The remaining notes are on the crystal's structure and ground state.", "The magnetic orders were compared without spin–orbit coupling, which is strong on Ir, and can change which is lowest."], "caution": "The crystal's structure or ground state is in some doubt; see the notes after the results.", "values": {"plasma_frequency_eV": 6.11, "rms_fermi_velocity_1e5_m_per_s": 4.98, "resistivity_times_mean_free_path_1e-16_ohm_m2": 7.32, "lowest_plasma_frequency_eV": 4.73, "highest_plasma_frequency_eV": 6.69, "resistivity_times_mean_free_path_along_best_axis_1e-16_ohm_m2": 6.26, "resistivity_times_mean_free_path_along_worst_axis_1e-16_ohm_m2": 11.1}, "structure": {"cell": {"a": 2.686, "c": 32.04}, "sites": [["Ir", "3a", 0, 0, 0], ["Ir", "6c", 0, 0, 0.2007], ["Cu", "6c", 0, 0, 0.3993]], "relaxed_in": "r²SCAN", "starting_structure": "a calculated one from the Alexandria database"}, "ground_state": {"method": "r²SCAN", "program": "dft", "energy_above_hull_meV_per_atom": 73, "magnetic_order": "antiferromagnetic", "kind_of_order_is_decided_in_this_method": false}, "notes_on_the_results": {"notes": ["The plasma frequency is 6.69 eV in the ab plane and 4.73 along c, with a root mean square of 6.11. On their own k-mesh, these sums have 0.77 states per eV and atom at the Fermi level.", "The resistivity times λ is 6.26 × 10⁻¹⁶ Ω m² in the ab plane and 11.1 along c, with a harmonic mean of 7.32.", "The remaining notes are on the crystal's structure and ground state.", "The magnetic order is undecided, since the lowest states are too close to rank with confidence. DFT often gives a metal weak moments that the real one lacks, so this one's may not be real."]}, "run_times": {"this_property": ["r²SCAN single point with band energies, 10 runs (10 atoms, 784 k-points, spin-polarised): from 16 s (bands at 66 k-points) to 75 s (bands at 320 k-points) on 16 vCPUs, summing to 6.0 min.", "BoltzTraP2, band interpolation and Boltzmann transport, 4 runs (10 atoms, 34 bands): from 20 s (66 irreducible k-points) to 41 s (1,118 irreducible k-points) on 4 vCPUs (AMD EPYC), summing to 1.9 min.", "Together these used 1.7 vCPU-hours."]}}